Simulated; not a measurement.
{"formula": "Sr3WO6", "space_group": "R-3", "property": "point defect", "of": {"defect": "Li on Sr's site"}, "method": {"name": "HSE06 supercell at one k-point, with the atoms held where r²SCAN left them after a search in PBEsol, and corrected for its size", "program": "VASP 6.6.1, with our DFT code for the band gap and the permittivities, and pydefect 0.10.1 for the correction", "known_error": "Only two deep acceptors' levels were checked, which were 0.06 and 0.13 eV deeper than measured; it binds localised holes less deeply than our study in r²SCAN, by up to 2 eV in the widest gaps."}, "notes": ["Charges from +1 to −1 were calculated, in a supercell of 60 atoms whose images lie 9.8 Å apart. There, at one mean-value k-point, away from Γ, VASP relaxed nine defect structures with PBEsol, and then, with r²SCAN, the best at each charge that the defect held. A relaxation stops, often at its first step in the second functional, once it is predicted to gain under 4 meV more in the first or 8 meV in the second, and that gain is counted. One that runs out of steps may have up to 50 meV left. The size correction (after Kumagai and Oba) uses a static permittivity of 11.9 to 13.5 by axis.", "This Li has no valence electron left to give once the defect's charge is −1, so at +1 the further holes are on the host's atoms. Only the nearest neighbours are listed, so longer bonds may be left out.", "The remaining notes are on the crystal's structure and ground state.", "In a wide-gap oxide of Ti, V, Nb, Ta, Mo or W, the gap in r²SCAN is typically 0 to 15% below the measured edge of absorption, by our tests."], "caution": "Some of these results are doubtful; see the notes after them.", "values": {"host_band_gap_eV": 4.73, "stable_charges": [1, 0, -1], "transition_levels": [{"charges": "+1/0", "above_valence_band_eV": 0.89, "below_conduction_band_eV": 3.84}, {"charges": "0/-1", "above_valence_band_eV": 1.21, "below_conduction_band_eV": 3.53}]}, "structure": {"cell": {"a": 9.828, "c": 11.479}, "sites": [["Sr", "18f", 0.0403, 0.2696, 0.2061], ["W", "3a", 0, 0, 0], ["W", "3b", 0, 0, 0.5], ["O", "18f", 0.0256, 0.1707, 0.9013], ["O", "18f", 0.0259, 0.1764, 0.4071]], "relaxed_in": "r²SCAN", "starting_structure": "a calculated one from the Alexandria database"}, "ground_state": {"method": "r²SCAN", "program": "our DFT code", "energy_above_hull_meV_per_atom": 22, "magnetic_order": "none"}, "notes_on_the_results": {"notes": ["VASP then ran HSE06 on three of the defect's structures and on the perfect cell, with the atoms held. Those are the states that were stable in r²SCAN or might become so, and the hybrid hasn't tested any other charge. The valence-band top is the perfect cell's highest level, moved by r²SCAN's step from its k-point to the true top, and the gap of 4.7 eV is HSE06's by our DFT code. These values leave out spin–orbit coupling, which narrows the ground state's gap by 0.06 eV.", "As the Fermi level rises through the gap, the defect's charge goes from +1 to 0, then −1. (+1/0) lies 0.89 eV above the valence-band top and 3.84 eV below the conduction-band bottom. (0/−1) lies 1.21 eV above the valence-band top and 3.53 eV below the conduction-band bottom.", "Counting from the valence-band top, the study from r²SCAN's energies, in the same gap, has (+1/0) unsettled at 0.17 eV; (0/−1) at 1.59 eV. That study's energy at a charge of 0 isn't plain r²SCAN's, whose self-interaction tends to spread a carrier. The trapped hole's energy is taken from its orbital, as calculated in the same structure without that carrier.", "At a charge of −1, it has 3 O at 2.01 to 2.03 Å, where Sr had 6 O at 2.46 to 2.59 Å (of which 3 O are now 3.02 to 3.71 Å away), and lies 0.9 Å off the site. At a charge of 0, with one unpaired electron and 90% of the atoms' spin on two O, it has 3 O at 1.98 to 2.06 Å, where Sr had 6 O at 2.46 to 2.59 Å (of which 3 O are now 2.81 to 4.12 Å away), and lies 0.9 Å off the site, and one O atom has moved 0.7 Å away from the defect's site. At a charge of +1, it has 3 O at 1.95 to 2.11 Å, where Sr had 6 O at 2.46 to 2.59 Å (of which 3 O are now 2.89 to 3.56 Å away), and lies 0.8 Å off the site, and one O atom has moved 1.1 Å towards the defect's site, and two O have formed a bond of 1.51 Å.", "With self-interaction taken out, the study in r²SCAN traps a hole 1.59 eV from the valence-band top, at a charge of 0. Methods can differ by half an eV or more on such a carrier, even on one structure.", "In the study in r²SCAN, the last hole at a charge of +1 is bound hardly more deeply, if at all, than one that traps itself in the perfect crystal, which gains 0.86 eV with its self-interaction avoided. So it may belong or pass to the host, and that charge may not be stable. In such a compound of W, HSE06's gap may be too wide as well as too narrow, and the levels' depths err with it.", "The remaining notes are on the crystal's structure and ground state.", "The crystal lies 22 meV per atom above another structure of this formula, one from the Materials Project in space group P1."]}, "run_times": {"this_property": ["Our DFT code, r²SCAN single point (20 atoms, 32 k-points): 9 s on 4 vCPUs (Intel Xeon).", "Our DFT code, HSE06 single point with band energies (20 atoms, 3×3×3 k-mesh, bands at 1 k-point): 35 s on 16 vCPUs (AMD EPYC).", "Our DFT code, r²SCAN single point with band energies (20 atoms, 54 k-points, bands at 4 k-points): 16 s on 4 vCPUs (Intel Xeon).", "Our DFT code, r²SCAN DFPT Γ-point phonons, permittivity and Born charges with their ground state (20 atoms, 32 k-points, further k-points of its own for the field's response): 34 s on 16 vCPUs (AMD EPYC).", "pydefect, finite-size charge corrections, 17 runs: 2 to 3 s each on 4 vCPUs, summing to 35 s.", "Its runs, timed or not, include those on the perfect crystal, and the semilocal search for the defect's structures."]}}